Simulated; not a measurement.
{"formula": "Ba3EuPa2O9", "space_group": "C2", "property": "Mössbauer parameters", "of": {"nucleus": "151Eu"}, "method": {"name": "r²SCAN", "program": "dft", "known_error": "In our tests its isomer shifts missed 26 measured ones by 1.3 mm/s on average, of a range of 14."}, "notes": ["The parameters are for atoms at rest. Velocities are for the γ ray of 21.54 keV. The coupling is eQVzz, for the ground level's tabulated quadrupole moment Q of +903 mb (Stone, IAEA, INDC(NDS)-0833, 2021).", "The isomer shift is against EuF₃, from the density at the nucleus by a straight line that is fitted to the measured shifts of 26 sites. It spreads the shifts of Eu(II) about half as widely again as they are measured. For Eu(III) it has held only in oxides and a fluoride. Beside Cl and Br, r²SCAN left that ion partly divalent, and its shift 4 mm/s too low. We haven't compared this nucleus's calculated couplings with measured ones.", "Spin–orbit coupling is left out, which can move the gradients at and beside Eu and Pa. In our tests it moved some heavy elements' by next to nothing, and Bi's in Bi₂Se₃ by over half.", "The gradients are those of the magnetic state, whose order, uneven filling of the orbitals or slight distortion can give a site a gradient or an asymmetry that the structure's symmetry forbids.", "Where the asymmetry is near 1, the signs and Vzz's axis say little.", "The remaining notes are on the crystal's structure and ground state.", "Few compounds of Pa have been made, so a missing competing phase is likelier than usual.", "r²SCAN can make the volume of a compound of divalent Eu 5% too small.", "r²SCAN puts europium's filled 4f states too high, so the real gap may be much wider than r²SCAN's.", "r²SCAN can choose the wrong magnetic order, or give one to a crystal that really has none."], "caution": "The crystal's structure or ground state is in some doubt; see the notes after the results.", "values": {"sites": {"Eu": {"isomer_shift_mm_per_s": -9.0, "quadrupole_coupling_mm_per_s": -9.39, "Vzz_1e21_V_per_m2": -7.47, "asymmetry": 0.83, "Vzz_axis": "at 41° to its shortest bond (to O)"}}}, "structure": {"cell": {"a": 10.723, "b": 6.311, "c": 7.748, "beta": 90.73}, "sites": [["Ba", "2a", 0, 0, 0], ["Ba", "4c", 0.1591, 0.4852, 0.6594], ["Eu", "2b", 0, 0.9777, 0.5], ["Pa", "4c", 0.1718, 0.4909, 0.1646], ["O", "2a", 0, 0.5688, 0], ["O", "4c", 0.0688, 0.2618, 0.3103], ["O", "4c", 0.1331, 0.7245, 0.3549], ["O", "4c", 0.1567, 0.9009, 0.7183], ["O", "4c", 0.2153, 0.2444, 0.9659]], "relaxed_in": "r²SCAN", "starting_structure": "a guess, made by putting other elements into another crystal's structure, and relaxing or resizing it with learned potentials"}, "ground_state": {"method": "r²SCAN", "program": "dft", "energy_above_hull_meV_per_atom": 0, "magnetic_order": "ferromagnetic", "kind_of_order_is_decided_in_this_method": false}, "notes_on_the_results": {"notes": ["No hyperfine field is given, since in our tests at Eu and Gd its contact part was 3 to 8 times the whole measured field.", "The remaining notes are on the crystal's structure and ground state.", "The crystal's relaxation began in space group P1 with 15 atoms in the primitive cell, and ended within 0.03 Å of the higher symmetry of space group C2.", "The magnetic order is undecided, since the lowest states are too close to rank with confidence."]}, "run_times": {"this_property": ["r²SCAN single point with electric field gradients, 2 runs (15 atoms, spin-polarised): 10 min (384 k-points) and 17 min (700 k-points) on 16 vCPUs (Intel Xeon)."]}}